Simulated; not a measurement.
{"formula": "Mg2Ni3Sn", "space_group": "R-3m", "property": "orbital make-up of the electronic states", "method": {"name": "r²SCAN, with Löwdin's projections of the states", "program": "our DFT code", "known_error": "In our tests on 61 crystals, our DFT code and VASP agreed within 0.05 eV on a centre and 1 point on a share nine times in ten, but another choice of orbitals often changes a share by 10 to 60% of itself, and typically moves a centre by 0.1 eV, or by 0.3 for an early metal's d and 0.7 for a metal's p."}, "notes": ["Our DFT code projects the states on free atoms' orbitals, made orthogonal by Löwdin's method, and our own script averages over energy, so counts and shares are approximate.", "A shell's centre is the mean energy of the middle 80% of its filled states, over all its element's atoms, and its marks are the means around their 10% and 90% points. Its count includes its share of the bonds, so a formally empty shell has one too.", "Energies are from the Fermi level, and states are counted down to −12 eV, or −17 for Sn 5s and Sn 5p. A shell may have gaps between its marks, so its centre is a mean and needn't be a level. Weight in a distant band can pull a mark far out, and the centre too.", "Densities of states are of both spins, and are converged to about 5%, except beside narrow peaks and in dips. Those at the Fermi level are averaged over about 0.1 eV, so beside a steep edge they take in its tail.", "The rest of the states lies in shells that aren't named, such as most elements' outer s, or in no orbital, as between the atoms. Most metals' empty p shells aren't projected on, so their neighbours' counts and shares take in part of that weight.", "These states are calculated without spin–orbit coupling, which would split Sn 5p."], "values": {"filled_shells": {"Ni 3d": {"electrons_per_atom": 9.0, "centre_eV": -1.65, "lower_mark_eV": -3.0, "upper_mark_eV": -0.6}, "Sn 5s": {"electrons_per_atom": 1.5, "centre_eV": -8.61, "lower_mark_eV": -10.0, "upper_mark_eV": -3.6}, "Sn 5p": {"electrons_per_atom": 3.5, "centre_eV": -4.03, "lower_mark_eV": -6.1, "upper_mark_eV": -1.1}}, "states_at_the_fermi_level_per_eV_per_atom": 0.44, "mean_states_per_eV_per_atom_in_ranges_from_the_fermi_level": {"−1.5 to 0 eV": 1.52, "−0.3 to 0 eV": 0.6, "0 to 0.3 eV": 0.33, "0 to 1.5 eV": 0.35}, "shares_at_the_fermi_level_percent": {"Ni 3d": 62, "Sn 5p": 14, "Sn 5s": 1, "the rest": 24}, "states_at_the_fermi_level_per_eV_per_atom_of_its_element": {"Ni 3d": 0.54, "Sn 5s": 0.021, "Sn 5p": 0.35}}, "structure": {"cell": {"a": 5.086, "c": 12.048}, "sites": [["Mg", "6c", 0, 0, 0.3799], ["Ni", "9d", 0.5, 0, 0.5], ["Sn", "3a", 0, 0, 0]], "relaxed_in": "r²SCAN", "starting_structure": "a calculated one from the Alexandria database"}, "ground_state": {"method": "r²SCAN", "program": "our DFT code", "energy_above_hull_meV_per_atom": 33, "magnetic_order": "none"}, "notes_on_the_results": {"notes": ["Within 1.5 eV of the Fermi level the density of states, per eV and atom and averaged over about 0.1 eV, is highest (2.35) at −0.95 eV. It stays above half of that from −2.48 to −0.58 eV, which reaches beyond those 1.5 eV. Within 1.5 eV of the Fermi level it is lowest (0.23) at the upper end of that range.", "The remaining notes are on the crystal's structure and ground state.", "Another structure of this formula, one from OQMD in space group P6_3/mmc, lies 26 meV per atom below the crystal."]}, "run_times": {"this_property": ["Our DFT code, r²SCAN single point with density of states (6 atoms, 9×9×9 k-mesh, 16×16×16 k-mesh for the density of states): 19 s on 16 vCPUs (Intel Xeon)."]}}